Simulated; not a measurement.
{"formula": "Y2ScZn3", "space_group": "P4/mmm", "property": "Bader charges", "method": {"name": "r²SCAN, with Bader's analysis of the density", "program": "our DFT code", "known_error": "In our tests on over 100 crystals, our DFT code's and VASP's mean charges of an element differed by 0.01 e in the median, and by about 0.3 e at most, in perchlorates, where our DFT code's match a calculation with all the electrons."}, "notes": ["Sites are numbered by element in the order of the structure's list, and are given only where an element's atoms differ by 0.05 e or more.", "A Bader charge is not an oxidation state: in a salt it's usually smaller, and in an alloy it also counts how the atoms share the space.", "Our own script averages the atoms' charges, and gives any maximum of the density on a bond between two like atoms of a non-metal or metalloid to those atoms.", "Electrons between the atoms, as in an electride, count as an atom's unless the density has a maximum there."], "structure": {"cell": {"a": 3.483, "c": 10.489}, "sites": [["Y", "2g", 0, 0, 0.3261], ["Sc", "1a", 0, 0, 0], ["Zn", "1d", 0.5, 0.5, 0.5], ["Zn", "2h", 0.5, 0.5, 0.145]], "relaxed_in": "r²SCAN", "starting_structure": "a calculated one from the Alexandria database"}, "values": {"mean_charges_e": {"Y": 1.48, "Sc": 1.45, "Zn": -1.47}, "charges_of_unlike_sites_e": {"Zn1": -1.53, "Zn2": -1.44}, "mean_basin_volumes_Å3": {"Y": 17.4, "Sc": 12.7, "Zn": 26.6}}, "ground_state": {"method": "r²SCAN", "program": "our DFT code", "energy_above_hull_meV_per_atom": 9, "magnetic_order": "none"}, "run_times": {"this_property": ["Our DFT code, r²SCAN single point with Bader charges (6 atoms, 726 k-points): 13 s on 4 vCPUs (AMD EPYC)."]}}